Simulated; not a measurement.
{"formula": "TlBiSnS3", "space_group": "P2_1/m", "property": "Bader charges", "method": {"name": "r²SCAN+rVV10, with Bader's analysis of the density", "program": "our DFT code", "known_error": "In our tests on over 100 crystals, our DFT code's and VASP's mean charges of an element differed by 0.01 e in the median, and by about 0.3 e at most, in perchlorates, where our DFT code's match a calculation with all the electrons."}, "notes": ["A Bader charge is not an oxidation state: in a salt it's usually smaller, and in an alloy it also counts how the atoms share the space.", "Our own script averages the atoms' charges, and gives any maximum of the density on a bond between two like atoms of a non-metal or metalloid to those atoms.", "The values leave out spin–orbit coupling.", "The remaining notes are on the crystal's structure and ground state.", "The ground state's two gaps alone don't show whether spin–orbit coupling has inverted the bands.", "Without spin–orbit coupling, the gap in r²SCAN+rVV10 of a compound of Pb, Bi or Po can be far wider than the real one, as it is in PbTe and Bi₂Te₃.", "With spin–orbit coupling a gap in r²SCAN+rVV10 is usually too narrow, unless the bands are inverted, so it needn't be nearer the real one than the gap without."], "structure": {"cell": {"a": 8.095, "b": 4.074, "c": 9.478, "beta": 94.88}, "sites": [["Tl", "2e", 0.0894, 0.25, 0.1841], ["Bi", "2e", 0.4043, 0.25, 0.833], ["Sn", "2e", 0.7434, 0.25, 0.512], ["S", "2e", 0.139, 0.25, 0.6386], ["S", "2e", 0.4768, 0.25, 0.3364], ["S", "2e", 0.7311, 0.25, 0.0029]], "relaxed_in": "r²SCAN+rVV10", "starting_structure": "a calculated one from the Alexandria database"}, "values": {"mean_charges_e": {"Tl": 0.61, "Bi": 1.34, "Sn": 1.04, "S": -1.0}, "mean_basin_volumes_Å3": {"Tl": 29.3, "Bi": 21.9, "Sn": 22.7, "S": 27.3}}, "ground_state": {"method": "r²SCAN+rVV10", "program": "our DFT code", "energy_above_hull_meV_per_atom": 14, "magnetic_order": "none"}, "run_times": {"this_property": ["Our DFT code, r²SCAN+rVV10 single point with Bader charges (12 atoms, 140 k-points): 15 s on 16 vCPUs (Intel Xeon)."]}}